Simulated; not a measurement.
{"property": "XPS core-level shifts at a defect", "host": "α-Al₂O₃", "formula": "Al2O3", "space_group": "R-3c", "defect": "an interstitial H", "symbol": "H_i(-1)", "charge": -1, "series": ["Core-level shifts of the host's atoms around an interstitial guest in α-Al₂O₃"], "method": "Every value is calculated by DFT, and not measured, in the plane-wave PAW program VASP 6.6.1. The cell has 190 sites, on a lattice from r²SCAN in our DFT code, with one mean-value k-point, a cutoff of 410 eV and the PAW files Al_GW, H and O. The start is the lowest state of this charge in an earlier search of many sites, shapes and spins, in r²SCAN and HSE06. Its relaxation is in the meta-GGA r²SCAN, as a closed shell. That state's bonds, charges and core levels are used to choose at most three atoms, within 5.5 Å of the defect. On that structure, r²SCAN, the screened hybrid HSE06 and the GGA PBEsol give each one's binding energy as the difference of two total energies (ΔSCF), without and with a whole core hole. Its electron leaves the cell, the valence electrons relax, and the atoms and the other core electrons are held. The hole has no spin, and there is no spin–orbit coupling. Such an energy holds a constant of the PAW file, so only its shift is given, from a reference in the same supercell. Our own code aligns each cell with the perfect one by its far atoms' core levels, and takes out the potential of a charged defect's images, as Kumagai and Oba's point charges (Phys. Rev. B 89, 195205) in the crystal's calculated static permittivity. Bader charges are from critic2, with the smooth valence density summed in the whole density's basins, so they can differ from all-electron ones. The warm-ups start from neutral atoms' density, which in a charged cell draws a harmless warning from VASP's mixer (BRMIX).", "definitions": "A positive shift is to a higher binding energy. It's that between two peaks of one sample, with one Fermi level, in the limit of few defects. A defect that moves the Fermi level also moves all the peaks together, which isn't counted. A charged defect's own potential is counted, with no screening by free carriers or by a nearby defect of the other sign. The initial-state part is from the Kohn–Sham core level in the ground state, and the screening part is the rest, which is negative where the electrons screen the hole better than at the reference. The final state is the one that an SCF with a closed shell reached, and there are no satellites, widths or intensities. Few atoms lie beside a dilute defect, so a shift doesn't show that its peak could be seen. A small v is a vacancy.", "lab_check": "This method missed its lab check, whose mark was a mean miss of 25%. On 36 shifts of a host's atom with one or two known bonds changed, r²SCAN's mean miss was 0.63 eV, or 56% of the measured shifts' mean size (59% in HSE06 and 52% in PBEsol). Of the 34 that were measured at 0.3 eV or more, it gave 33 the right sign and 1 almost no shift, but it gave the smaller shift of Si–H in silicon the wrong sign. All are lines of O, C, Si, Ge or As, so no metal's line was checked, and none was measured at a lone defect in a bulk crystal. They are of the same bond at a surface, at an interface or in a film, where its strain, screening and charge differ. Our shift was too large in 13 of the 14 where our defect was charged (mostly O–H), and too small in 15 of the 22 where it was neutral. On 6 shifts between two forms of a guest, mostly in heavily doped or implanted samples, r²SCAN's mean miss was 2.55 eV (89%), with every sign right. Most of that miss is from two shifts in SiO₂ between forms of opposite charge, which it made about 2.5 times too large.", "known_error": "In our tests in r²SCAN, a cell about twice as large moved 35 shifts at 16 charged defects by a mean 0.02 eV (1.5% of their mean size) and at most 0.08, and 12 shifts at 6 neutral ones by a mean 0.04 eV (6%) and at most 0.15, at a deep defect in silicon. A cutoff of 600 eV with harder PAW files for the light elements moved 20 shifts by a mean 0.01 eV (0.7%). Like atoms' core levels in the perfect cells differ by up to 0.04 eV, and mostly by under 0.01, so a shift of under 0.1 eV means little. Searching 61 defects again, with three times the random moves, found a lower state at 7 of their 183 stable charges (4%).", "notes": ["H has no core level.", "In our tests on a few gas molecules, the frozen core of this PAW file for Al put two Al 2p shifts a mean 0.15 eV (12%) off all-electron ΔSCF's in PySCF."], "lines": [{"line": "Al 2p", "atom": "Al2", "which": "the Al whose bonds the defect changes most, or one of several such, which is on or near a site of its own, 1.6 Å from the nearest part of the defect", "neighbours_in_r²SCAN": "1 H at 1.65 Å and 6 O at 1.87 to 2.16 Å", "Bader_charge_in_r²SCAN_e": 2.5, "against": "the line of Al in the perfect crystal", "shift_eV": {"r²SCAN": -0.56, "HSE06": -0.51, "PBEsol": -0.57}, "agreement_between_methods": "The three methods agree on the sign. They span 0.06 eV, or 11% of their mean size.", "parts_in_r²SCAN_eV": {"initial_state": -0.36, "screening": -0.2}, "alignment_and_images_included_in_r²SCAN_eV": -0.3, "reference_sites_in_r²SCAN": [{"neighbours": "6 O at 1.86 to 1.97 Å", "Bader_charge_e": 2.51}]}, {"line": "O 1s", "atom": "O21", "which": "of the O at and around the defect, the one with the largest initial-state shift, which is on or near a site of its own, 3.5 Å from the nearest part of the defect", "neighbours_in_r²SCAN": "4 Al at 1.84 to 2.16 Å", "Bader_charge_in_r²SCAN_e": -1.67, "against": "the line of O in the perfect crystal", "shift_eV": {"r²SCAN": -0.6, "HSE06": -0.6, "PBEsol": -0.59}, "agreement_between_methods": "The three methods agree on the sign. They span 0.01 eV, or 2% of their mean size.", "parts_in_r²SCAN_eV": {"initial_state": -0.54, "screening": -0.06}, "alignment_and_images_included_in_r²SCAN_eV": -0.28, "reference_sites_in_r²SCAN": [{"neighbours": "4 Al at 1.86 to 1.97 Å", "Bader_charge_e": -1.67}]}], "structure_in_r²SCAN": {"shape": "One H lies between the sites, with 2 Al at 1.65 Å.", "largest_force_eV_per_Å": 0.02, "triplet_above_the_closed_shell_at_this_structure_and_k_point_eV": 5.47, "nearest_and_most_shifted_atoms": {"columns": "atom, x, y and z (Å from the defect's middle), Bader charge (e), and initial-state shift (eV; Al 2p and O 1s) from its own site in the perfect crystal, or for one of the defect's own atoms from its reference", "rows": ["H1 0.000 0.000 0.000 -0.76 –", "Al2 0.000 0.000 1.648 +2.50 -0.36", "Al3 0.000 0.000 -1.648 +2.50 -0.36", "O4 0.990 1.504 1.133 -1.68 -0.53", "O5 1.797 -0.106 -1.133 -1.68 -0.53", "O6 0.807 -1.609 1.133 -1.68 -0.53", "O7 -1.797 0.105 1.133 -1.68 -0.54", "O8 -0.807 1.609 -1.133 -1.68 -0.53", "O9 -0.990 -1.504 -1.133 -1.68 -0.53", "Al10 2.408 1.395 -0.228 +2.51 -0.30", "Al11 2.412 -1.389 0.228 +2.51 -0.30", "Al12 -0.004 2.783 0.228 +2.51 -0.30", "Al13 -2.412 1.389 -0.228 +2.51 -0.30", "Al14 0.003 -2.783 -0.228 +2.51 -0.30", "Al15 -2.409 -1.395 0.228 +2.51 -0.30", "O16 1.460 2.756 -1.083 -1.68 -0.30", "O17 0.740 1.269 -3.228 -1.67 -0.54", "O18 0.728 -1.275 -3.228 -1.67 -0.54", "O19 -0.729 1.275 3.228 -1.67 -0.54", "O20 1.469 -0.007 3.229 -1.67 -0.54", "O21 -0.741 -1.269 3.228 -1.67 -0.54", "O22 -1.469 0.007 -3.229 -1.67 -0.54"]}, "primitive_cell_Å": ["-4.7596 0.0000 0.0000", "2.3798 -4.1219 0.0000", "-2.3798 1.3740 4.3321"], "supercell_matrix": [[-2, -3, -1], [0, 2, -1], [3, 0, -1]], "nearest_image_Å": 12.7}, "run_times": ["r²SCAN relaxation in VASP, with core levels and a triplet's single point (191 atoms): 774 s on 16 vCPUs (Intel Xeon).", "r²SCAN relaxation of the perfect cell in VASP, with core levels and Bader charges (190 atoms): 284 s on 16 vCPUs (AMD EPYC).", "r²SCAN single point in VASP, and its Bader charges in critic2, 2 runs (190 to 191 atoms): 226 to 301 s each on 16 vCPUs (AMD EPYC).", "r²SCAN single points without a core hole and with each, in VASP, from a semilocal warm-up, 3 runs (190 to 191 atoms): 305 to 371 s each on 16 vCPUs (AMD EPYC).", "HSE06 single point without a core hole, in VASP, from a semilocal warm-up, 2 runs (190 to 191 atoms): 979 to 1,247 s each on 16 vCPUs (AMD EPYC).", "HSE06 single point with a core hole, in VASP, from a semilocal warm-up, 4 runs (190 to 191 atoms): 688 to 1,133 s each on 16 vCPUs (AMD EPYC, Intel Xeon).", "PBEsol single points without a core hole and with each, in VASP, from a semilocal warm-up, 3 runs (190 to 191 atoms): 177 to 247 s each on 16 vCPUs (AMD EPYC).", "PBEsol single point without a core hole, in VASP, from a semilocal warm-up (190 atoms): 63 s on 16 vCPUs (Intel Xeon)."]}